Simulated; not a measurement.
{"formula": "GeSi", "crystal": "ordered SiGe", "space_group": "F-43m", "property": "how much a point defect lowers the lattice thermal conductivity", "of": {"defect": "Re on Ge's site", "site": "4a (0, 0, 0)", "charge": -1, "unpaired_electrons": 0, "guest's_distance_from_that_site_in_r²SCAN_Å": 0.0, "masses_amu": {"Re": 186.2, "Ge": 72.6}, "1e20_per_cm3_as_percent_of_the_atoms": 0.21}, "series": ["Defects on Ge's site in ordered SiGe, at a charge of −1, as scatterers of heat", "Re on Ge's site in ordered SiGe, at each charge, as a scatterer of heat", "Re on Ge's site in different crystals, at a charge of −1, as a scatterer of heat"], "method": {"programs": "VASP 6.6.1 for the forces, phono3py 4.13 for three-phonon scattering and the Boltzmann equation, FourPhonon 1.3 for four-phonon scattering, and our own scripts for the sum over the three lowest branches, isotope scattering (by Tamura's formula), relaxations, force constants and T-matrix", "steps": ["The defect's spin and starting structure were taken from a separate search of ours in VASP, among several structures. By that search's energies in r²SCAN, set against HSE06's band edges, this is its stable charge for Fermi levels from 0.03 to 1.09 eV above the valence-band top, in a gap of 1.09 eV.", "It was relaxed in r²SCAN in supercells of 64 and 216 sites, and from r²SCAN's structure in HSE06 and in PBEsol in 64, each at that method's own lattice constants, in a uniform background charge. Since one k-point can distort a defect in the small supercell, r²SCAN relaxed it there with 4 symmetric ones, and the force that one alone then leaves was taken out of the other two methods' relaxations. Its distances and stretching constants are given for the large supercell in r²SCAN, and for the small one in the other two.", "In each of those, force constants were calculated for the guest and its first neighbours, and for any far-moved or spin-bearing atoms and their neighbours, by moves of ±0.02 Å, with symmetry used for equivalent atoms. In r²SCAN's small supercell that was done for the nearest 17 atoms, out to about the second neighbours, and every method takes the outer ones' part from there. HSE06 and PBEsol take the change from the small supercell to the large one from r²SCAN. Further out, to about 11 Å, the change in the force constants comes from the defect's strain and the pure crystal's third-order constants.", "Each phonon's rate of scattering is the T-matrix's, which holds to all orders for one defect in an endless crystal (after Mingo and others, 2010). It's averaged over the defect's orientations, multiplied by the concentration, and added to the phonon's other rates. A rate that is given for a frequency is a weighted mean over the phonons within about 12% of it, each scaled to it as the fourth power (or within about 20% and as the square, for the pure crystal's). So near a sharp resonance it can be far from the rate at that very frequency. Mass and bonds interfere, so their separate parts don't add up to the whole. A resonance here is a frequency at which one scattering channel's phase shift rises through an odd multiple of π/2, where that channel scatters as strongly as it can. It may be sharp or very broad, and is counted only if the shift goes on by at least 0.1π before it falls back. The shifts are found with the crystal's spectrum smoothed over about 0.2% of its highest frequency, so a resonance that needs a sharper feature of that spectrum, such as a flat band's edge, isn't counted. In 200 tests on coarser grids of frequencies and wavevectors, 96% gave the same result within 3%. In the others the lowest resonance moved by up to 60%, or was found on only one grid.", "The pure crystal was relaxed in each method, at 0 K and with no thermal expansion. HSE06's was relaxed in r²SCAN with the hybrid's change in the forces and stress added, as found in a supercell of 64 atoms.", "Its harmonic force constants come from moving each atom by ±0.02 Å, in r²SCAN in a supercell of 216 atoms. HSE06's and PBEsol's are those, plus the method's own difference from r²SCAN in 64 atoms. Each supercell has one k-point, away from Γ, and a cutoff of 420 eV. The host's Ge has its d shell in the PAW core. The dipoles' long-range part has VASP's Born charges in PBEsol, and the electronic permittivity in r²SCAN from our DFT code.", "Its third- and fourth-order constants were fitted to the forces in small, randomly shaken supercells, in r²SCAN and in PBEsol. HSE06 has no fit of its own. It takes r²SCAN's, with the third order multiplied by 1.01, the ratio of the two methods' cubic forces in one shaken supercell.", "The conductivity is the lattice's alone, with three-phonon, four-phonon and natural isotope scattering, and is a mean over directions unless one is named. Relaxation times were summed over a mesh of 29,791 wavevectors, except in the three lowest branches, which our own script summed over 6,000 distinct ones that crowd towards Γ. There the three- and four-phonon rates are interpolated, with the three-phonon ones near Γ calculated on meshes two and four times as fine. For longer waves than were calculated, both are taken to fall as the square of the frequency. What the full solution of the Boltzmann equation adds to the relaxation times' result was taken from a mesh of 9,261 wavevectors, and the tunnelling between branches was added."], "known_error": "This method missed our pass mark against measurements at 300 K. For 11 impurities that give few free carriers, r²SCAN's added thermal resistivity is typically off by a factor of 1.6, either way, where the mark was 1.5. The worst three are off by 2.5 to 3, and the conductivity itself typically by 22%. Of 21 pairs of their samples that differ clearly, 15 are in the right order. A twelfth impurity gave no result. It's much worse for dopants that give free carriers. For five in Si, 3C-SiC and GaN, the measured added resistivity is typically four times r²SCAN's, and can be far more, probably because the carriers' own scattering is left out. So these values aren't those of a crystal with that many free carriers. The change in the force constants is cut off beyond the nearest atoms, in every method alike. Against r²SCAN's own forces for a frozen sound wave, on ten dopants, that put the bonds' part of the scattering off by about 10% in the middle of the acoustic band, and by a typical factor of 1.5 (2.7 at worst) at the lowest frequencies tested, either way. Against published calculations of 12 defects, r²SCAN's added resistivity is within 40% for nine. For three shallow dopants it's about two to four times smaller than theirs, which we haven't explained."}, "results": {"r²SCAN": {"mean_conductivity_at_300_K_without_free_carriers_W_per_m_K": {"pure": 128, "1e17 per cm³": 127, "1e18 per cm³": 123, "1e19 per cm³": 97.8, "1e20 per cm³": 50.1, "1e21 per cm³": 18.6}, "defects_per_cm3_that_lower_it_by": {"a tenth": 2.9e+18, "half": 5.1e+19}, "with_1e20_defects_per_cm3": {"fall_at_300_K_percent": 61, "added_thermal_resistivity_at_300_K_m_K_per_kW": 12, "conductivity_at_300_K_with_part_of_the_scattering_W_per_m_K": {"the change of mass alone": 50.4, "the change of the bonds alone": 91.7}, "other_conductivities_W_per_m_K": {"at 200 K": {"pure": 194, "with_defects": 69.5}, "at 400 K": {"pure": 95.0, "with_defects": 40.9}, "at 600 K": {"pure": 61.1, "with_defects": 30.6}, "with boundaries that limit free paths to 20 nm, at 300 K": {"pure": 10.5, "with_defects": 7.97}, "with boundaries that limit free paths to 100 nm, at 300 K": {"pure": 29.5, "with_defects": 16.5}, "with boundaries that limit free paths to 1000 nm, at 300 K": {"pure": 73.1, "with_defects": 28.7}}, "below_which_half_of_the_heat_is_carried_by_relaxation_times_at_300_K": {"frequency_THz": {"pure": 2.1}, "free_path_nm": {"pure": 780}}, "mean_scattering_rates_of_phonons_at_300_K_per_ns": {"0.5 THz": {"by_the_defects": 0.031, "by_their_mass_alone": 0.025, "by_their_bonds_alone": 0.0064, "in_the_pure_crystal": 0.74}, "1 THz": {"by_the_defects": 0.57, "by_their_mass_alone": 0.53, "by_their_bonds_alone": 0.096, "in_the_pure_crystal": 1.9}, "1.5 THz": {"by_the_defects": 4.1, "by_their_mass_alone": 4.8, "by_their_bonds_alone": 0.47, "in_the_pure_crystal": 2.6}, "2 THz": {"by_the_defects": 34, "by_their_mass_alone": 58, "by_their_bonds_alone": 2.0, "in_the_pure_crystal": 4.0}, "3 THz": {"by_the_defects": 78, "by_their_mass_alone": 56, "by_their_bonds_alone": 29, "in_the_pure_crystal": 22}, "4 THz": {"by_the_defects": 42, "by_their_mass_alone": 36, "by_their_bonds_alone": 15, "in_the_pure_crystal": 33}}}, "lowest_resonance": "none up to 4.8 THz, below which over 90% of the pure crystal's heat is carried", "the_guest's_neighbours": [{"to": "4 Si", "distance_Å": 2.34, "stretching_constant_eV_per_Å2": 12.3}], "Ge's_neighbours_in_the_pure_crystal": [{"to": "4 Si", "distance_Å": 2.4, "stretching_constant_eV_per_Å2": 7.3}], "principal_stiffnesses_against_moving_that_atom_alone_eV_per_Å2": {"Re": [22.6, 22.6, 22.6], "Ge in the pure crystal": [12.7, 12.7, 12.7]}}, "HSE06": {"mean_conductivity_at_300_K_without_free_carriers_W_per_m_K": {"pure": 133, "1e17 per cm³": 133, "1e18 per cm³": 128, "1e19 per cm³": 101, "1e20 per cm³": 52.5, "1e21 per cm³": 19.8}, "defects_per_cm3_that_lower_it_by": {"a tenth": 2.7e+18, "half": 5.1e+19}, "with_1e20_defects_per_cm3": {"fall_at_300_K_percent": 61, "added_thermal_resistivity_at_300_K_m_K_per_kW": 12, "conductivity_at_300_K_with_part_of_the_scattering_W_per_m_K": {"the change of mass alone": 53.5, "the change of the bonds alone": 93.7}, "other_conductivities_W_per_m_K": {"at 200 K": {"pure": 203, "with_defects": 73.3}, "at 400 K": {"pure": 99.5, "with_defects": 42.6}, "at 600 K": {"pure": 64.4, "with_defects": 32.0}, "with boundaries that limit free paths to 20 nm, at 300 K": {"pure": 10.7, "with_defects": 8.13}, "with boundaries that limit free paths to 100 nm, at 300 K": {"pure": 30.5, "with_defects": 16.8}, "with boundaries that limit free paths to 1000 nm, at 300 K": {"pure": 75.5, "with_defects": 29.2}}, "below_which_half_of_the_heat_is_carried_by_relaxation_times_at_300_K": {"frequency_THz": {"pure": 2.2}, "free_path_nm": {"pure": 810}}, "mean_scattering_rates_of_phonons_at_300_K_per_ns": {"0.5 THz": {"by_the_defects": 0.03, "by_their_mass_alone": 0.024, "by_their_bonds_alone": 0.0064, "in_the_pure_crystal": 0.68}, "1 THz": {"by_the_defects": 0.57, "by_their_mass_alone": 0.51, "by_their_bonds_alone": 0.097, "in_the_pure_crystal": 1.9}, "1.5 THz": {"by_the_defects": 4.2, "by_their_mass_alone": 4.6, "by_their_bonds_alone": 0.49, "in_the_pure_crystal": 2.6}, "2 THz": {"by_the_defects": 38, "by_their_mass_alone": 55, "by_their_bonds_alone": 2.1, "in_the_pure_crystal": 3.8}, "3 THz": {"by_the_defects": 81, "by_their_mass_alone": 57, "by_their_bonds_alone": 33, "in_the_pure_crystal": 22}, "4 THz": {"by_the_defects": 43, "by_their_mass_alone": 36, "by_their_bonds_alone": 16, "in_the_pure_crystal": 30}}}, "lowest_resonance": "none up to 4.9 THz, below which over 90% of the pure crystal's heat is carried", "the_guest's_neighbours": [{"to": "4 Si", "distance_Å": 2.34, "stretching_constant_eV_per_Å2": 12.5}], "Ge's_neighbours_in_the_pure_crystal": [{"to": "4 Si", "distance_Å": 2.4, "stretching_constant_eV_per_Å2": 7.7}], "principal_stiffnesses_against_moving_that_atom_alone_eV_per_Å2": {"Re": [22.8, 22.8, 22.8], "Ge in the pure crystal": [13.1, 13.1, 13.1]}}, "PBEsol": {"mean_conductivity_at_300_K_without_free_carriers_W_per_m_K": {"pure": 107, "1e17 per cm³": 107, "1e18 per cm³": 103, "1e19 per cm³": 82.8, "1e20 per cm³": 44.9, "1e21 per cm³": 17.3}, "defects_per_cm3_that_lower_it_by": {"a tenth": 2.9e+18, "half": 5.9e+19}, "with_1e20_defects_per_cm3": {"fall_at_300_K_percent": 58, "added_thermal_resistivity_at_300_K_m_K_per_kW": 13, "conductivity_at_300_K_with_part_of_the_scattering_W_per_m_K": {"the change of mass alone": 47.0, "the change of the bonds alone": 73.5}, "other_conductivities_W_per_m_K": {"at 200 K": {"pure": 168, "with_defects": 62.9}, "at 400 K": {"pure": 77.5, "with_defects": 36.0}, "at 600 K": {"pure": 48.1, "with_defects": 26.3}, "with boundaries that limit free paths to 20 nm, at 300 K": {"pure": 9.7, "with_defects": 7.32}, "with boundaries that limit free paths to 100 nm, at 300 K": {"pure": 26.1, "with_defects": 14.7}, "with boundaries that limit free paths to 1000 nm, at 300 K": {"pure": 61.0, "with_defects": 25.3}}, "below_which_half_of_the_heat_is_carried_by_relaxation_times_at_300_K": {"frequency_THz": {"pure": 1.9}, "free_path_nm": {"pure": 840}}, "mean_scattering_rates_of_phonons_at_300_K_per_ns": {"0.5 THz": {"by_the_defects": 0.042, "by_their_mass_alone": 0.032, "by_their_bonds_alone": 0.012, "in_the_pure_crystal": 0.9}, "1 THz": {"by_the_defects": 0.81, "by_their_mass_alone": 0.71, "by_their_bonds_alone": 0.18, "in_the_pure_crystal": 2.1}, "1.5 THz": {"by_the_defects": 7.0, "by_their_mass_alone": 8.1, "by_their_bonds_alone": 0.97, "in_the_pure_crystal": 2.7}, "2 THz": {"by_the_defects": 97, "by_their_mass_alone": 120, "by_their_bonds_alone": 7.6, "in_the_pure_crystal": 7.5}, "3 THz": {"by_the_defects": 61, "by_their_mass_alone": 32, "by_their_bonds_alone": 40, "in_the_pure_crystal": 34}, "4 THz": {"by_the_defects": 45, "by_their_mass_alone": 32, "by_their_bonds_alone": 25, "in_the_pure_crystal": 35}}}, "lowest_resonance": "none up to 4.4 THz, below which over 90% of the pure crystal's heat is carried", "the_guest's_neighbours": [{"to": "4 Si", "distance_Å": 2.33, "stretching_constant_eV_per_Å2": 12.6}], "Ge's_neighbours_in_the_pure_crystal": [{"to": "4 Si", "distance_Å": 2.41, "stretching_constant_eV_per_Å2": 7.2}], "principal_stiffnesses_against_moving_that_atom_alone_eV_per_Å2": {"Re": [22.2, 22.2, 22.2], "Ge in the pure crystal": [12.0, 12.0, 12.0]}}}, "agreement": "At 300 K, 1e20 of these defects per cm³ lower the mean conductivity by 61% in r²SCAN, 61% in HSE06 and 58% in PBEsol. So the methods agree closely on the added resistivity, whose largest value is 1.12 times the smallest. Beside that of the Ge that it replaces, the guest's mean stiffness is 78% higher in r²SCAN, 74% higher in HSE06 and 85% higher in PBEsol. In every method the change of mass alone scatters more than that of the bonds. None of them has a resonance in the range that was searched.", "structure": {"host": {"cell_in_Å": {"r²SCAN": {"a": 5.553}, "HSE06": {"a": 5.546}, "PBEsol": {"a": 5.56}}, "sites_in_r²SCAN": [["Ge", "4a", 0.0, 0.0, 0.0], ["Si", "4c", 0.25, 0.25, 0.25]], "starting_structure": "a calculated one from the Materials Project"}, "the_guest's_place_in_r²SCAN_as_fractions_of_the_cell": [0.0, 0.0, 0.0], "nearby_atoms_in_r²SCAN_in_Å_from_the_guest_with_x_along_a_and_y_in_the_plane_of_a_and_b": [["Re", 0.0, 0.0, 0.0], ["Si", 1.35, 1.35, 1.35], ["Si", -1.35, -1.35, 1.35], ["Si", -1.35, 1.35, -1.35], ["Si", 1.35, -1.35, -1.35], ["Ge", 2.77, 2.77, 0.01], ["Ge", -2.77, -2.77, 0.01], ["Ge", -2.77, 0.0, -2.77], ["Ge", -0.01, 2.77, -2.77], ["Ge", 2.77, 0.0, 2.77], ["Ge", -0.01, -2.77, 2.77], ["Ge", 2.77, -2.77, 0.0], ["Ge", 0.0, -2.77, -2.77], ["Ge", 2.77, -0.01, -2.77], ["Ge", -2.77, 2.77, 0.0], ["Ge", -2.77, -0.01, 2.77], ["Ge", 0.0, 2.77, 2.77]]}, "notes": {"on all the methods": ["These values are for this defect alone, spread at random, with no clusters or precipitates. The higher concentrations may be far more than the crystal can dissolve.", "A charged defect comes with free carriers or with other defects that balance its charge, and their own scattering is left out, as is any heat that carriers conduct. For a shallow dopant, the free carriers can scatter more than the dopant does.", "Spin–orbit coupling is left out.", "In r²SCAN, the added resistivity at 1e20 per cm³ changes by 1.3% without the finest mesh of wavevectors, by relaxation times, and by 1.2% if the second neighbours' own force constants come from the strain alone.", "The real material's atoms are disordered, which scatters phonons strongly. This ordered model conducts much better, so a defect lowers its conductivity by a larger share.", "The pure crystal's own force constants and scattering rates were calculated once beforehand, in 105 core-hours, which the runs below leave out.", "VASP prints its BRMIX warning once in a charged cell's first, rough run, since that starts from neutral atoms' density. That one is harmless."]}, "run_times": ["r²SCAN relaxation in VASP, 2 runs (64 to 216 atoms): 989 to 2,888 s each on 32 vCPUs (AMD EPYC, Intel Xeon).", "r²SCAN relaxation in VASP (64 atoms): 638 s on 16 vCPUs (AMD EPYC).", "r²SCAN force constants in VASP (64 atoms): 1,066 s on 16 vCPUs (AMD EPYC).", "the change in the force constants, and the supercell's stability, 4 runs: 1 to 2 s each on 4 vCPUs (AMD EPYC, Intel Xeon).", "r²SCAN force constants in VASP, 2 runs (216 atoms): 7,306 to 8,413 s each on 32 vCPUs (AMD EPYC, Intel Xeon).", "the change in the force constants, matched between the supercells, 3 runs: 1 to 2 s each on 4 vCPUs (Intel Xeon).", "the T-matrix, and the Boltzmann equation in phono3py, 3 runs: 285 to 657 s each on 16 vCPUs (AMD EPYC, Intel Xeon).", "the scattering's phase shifts, for any resonances, 3 runs: 74 to 103 s each on 16 vCPUs (AMD EPYC).", "HSE06 relaxation in VASP (64 atoms): 1,510 s on 16 vCPUs (AMD EPYC).", "HSE06 force constants in VASP (64 atoms): 6,086 s on 16 vCPUs (AMD EPYC).", "PBEsol relaxation in VASP (64 atoms): 200 s on 16 vCPUs (Intel Xeon).", "PBEsol force constants in VASP (64 atoms): 649 s on 16 vCPUs (Intel Xeon)."]}